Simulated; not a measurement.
{"formula": "EuRhH5", "space_group": "P2_12_12_1", "property": "band gap", "method": {"name": "HSE06, without phonons or spin–orbit coupling", "program": "our DFT code", "known_error": "In our tests on three rock-salt chalcogenides of divalent europium, HSE06's gap was 1 to 1.5 eV narrower than the measured one, and we have no test on its other compounds."}, "notes": ["The least direct gap is taken within one spin.", "With divalent europium this gap depends on the code: VASP's is usually about 0.3 eV narrower than our DFT code's.", "HSE06's band edges were sought on its k-mesh, at points where the ground state's bands lie at or near their edges, and where its own levels pointed to a narrower gap. So a place that symmetry doesn't fix is usually taken from those bands, and is only rough.", "HSE06 with spin–orbit coupling isn't set up here for magnets.", "Coordinates of k are in the reciprocal axes of the conventional cell.", "The remaining notes are on the crystal's structure and ground state.", "r²SCAN can make the volume of a compound of divalent Eu 5% too small.", "r²SCAN can choose the wrong magnetic order in a metal."], "caution": "The crystal's structure or ground state is in some doubt; see the notes after the results.", "values": {"band_gap_eV": 1.25, "gap_type": "indirect", "valence_top_at": "zone-boundary point k = (0, 0, 0.5)", "conduction_bottom_at": "near k = (0.25, 0, 0)", "least_direct_gap_eV": 1.38, "least_direct_gap_at": "near k = (0.24, 0, 0)", "band_gap_with_spin_orbit_eV": null}, "structure": {"cell": {"a": 4.582, "b": 4.895, "c": 12.229}, "sites": [["Eu", "4a", 0.2349, 0.1751, 0.3615], ["Rh", "4a", 0.2424, 0.178, 0.0927], ["H", "4a", 0.0316, 0.6532, 0.3241], ["H", "4a", 0.0419, 0.93, 0.6863], ["H", "4a", 0.0519, 0.3475, 0.9888], ["H", "4a", 0.1996, 0.8596, 0.0528], ["H", "4a", 0.2193, 0.5183, 0.6487]], "relaxed_in": "r²SCAN", "starting_structure": "a guess, made by putting other elements into another crystal's structure, and relaxing or resizing it with learned potentials"}, "ground_state": {"method": "r²SCAN", "program": "our DFT code", "energy_above_hull_meV_per_atom": 0, "band_gap_eV": 0.0, "magnetic_order": "ferromagnetic"}, "notes_on_the_results": {"notes": ["Both edges belong to the majority spin.", "The structure was relaxed as a metal's, since r²SCAN leaves it no gap.", "The remaining notes are on the crystal's structure and ground state.", "r²SCAN puts europium's filled 4f states too high, which often closes a gap, and then makes its magnetic order unreliable. In that functional the crystal's electrons nearly fill whole bands, so the real one may well be a semiconductor."]}, "run_times": {"this_property": ["Our DFT code, HSE06 single point with band energies (28 atoms, 64 k-points, bands at 6 k-points, spin-polarised): 3.4 min on 16 vCPUs (Intel Xeon)."]}}